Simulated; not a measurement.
{"formula": "CaWO4", "space_group": "I4_1/a", "property": "a calculation that gave no result", "of": {"calculation": "a search for hops corrected by DFT", "settings": {"ion": "O", "by": "vacancy", "directions": 1}}, "method": {"name": "a search for hops corrected by DFT, for the crystal as relaxed in r²SCAN", "program": "UPET 0.3.1, and the DFT code"}, "notes": ["The remaining notes are on the crystal's structure and ground state.", "In a wide-gap oxide of Ti, V, Nb, Ta, Mo or W, the gap in r²SCAN is typically 0 to 15% below the measured edge of absorption, by our tests."], "structure": {"origin_choice": 2, "cell": {"a": 5.243, "c": 11.342}, "sites": [["Ca", "4a", 0, 0.25, 0.125], ["W", "4b", 0, 0.25, 0.625], ["O", "16f", 0.1533, 0.0086, 0.711]], "relaxed_in": "r²SCAN", "starting_structure": "a measured one from the Crystallography Open Database"}, "ground_state": {"method": "r²SCAN", "program": "dft", "energy_above_hull_meV_per_atom": 0, "magnetic_order": "none"}, "notes_on_the_results": {"notes": ["No barrier is given for O by vacancies, since DFT didn't settle the saddle in 10 steps from the learned potential's structure. The search ran in the learned potential PET-MAD, in a supercell of 96 atoms that repeats every 10.5 Å, with the crystal's lattice held. The vacancy is made by removing O²⁻, against a uniform background charge. As the potential relaxes it in this supercell, without DFT, the vacancy can rest in several forms. The lowest turned up only along one of the paths, and is on a single site. Another, which is 0.17 eV higher, is on a single site. In r²SCAN, the form that turned up along a path is the lowest, and the plain vacancy is 0.65 eV higher. Energies are counted from the vacancy's lowest form, and the potential's values, in the same supercell, are in brackets. Those values and all of the potential's other figures below come from structures that the potential relaxed and DFT didn't. The hops calculated in r²SCAN are one of 2.87 Å, with its saddle at 0.63 eV (0.72); one of 2.88 Å, at 0.80 eV (0.69). DFT's steps broke off before they had settled the saddle at 0.63 eV, so that energy is only the last step's, and is no result. The potential's own energies, on structures that it relaxed and DFT didn't, give 0.72 eV in this supercell. Taken as they stand, DFT's give a path in all three directions at 0.80 eV. That figure comes from a run that broke down, so it is no result. The potential's own figures are also in doubt, since the vacancy's forms shift against each other by 0.28 eV between supercells of 96 and 192 atoms. Within one search, any second potential only recalculates the energies, with no atom moved, and its figures aren't given here.", "The remaining notes are on the crystal's structure and ground state.", "An estimate puts this formula's other structure higher. It rests on a stored DFT result in the DFT code's r²SCAN+rVV10, shifted by a fit to the scale of the DFT code's r²SCAN. Only the shift depends on a structure that a learned potential relaxed."]}, "run_times": {"this_calculation": ["The learned potential PET-MAD, relaxations and nudged elastic bands for a vacancy's hops, then single points of the smaller cell in PET-OMat (95 atoms, at least 7 paths, minima and saddles relaxed again with 191 atoms): 14 min on 16 vCPUs (AMD EPYC).", "The learned potential PET-MAD, finite-difference Hessian to precondition DFT's steps, 4 runs (95 atoms): 2.8 to 2.9 min each on 4 vCPUs (AMD EPYC), summing to 11 min.", "r²SCAN single point, 25 runs (95 atoms, 1 k-point, charged cell): 29 to 40 s each on 4 vCPUs (AMD EPYC), summing to 14 min.", "Together these used 5.5 vCPU-hours."]}}